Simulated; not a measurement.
{"formula": "BaSr2Ca6", "space_group": "P-6m2", "property": "Bader charges", "method": {"name": "r²SCAN, with Bader's analysis of the density", "program": "our DFT code", "known_error": "In our tests on over 100 crystals, our DFT code's and VASP's mean charges of an element differed by 0.01 e in the median, and by about 0.3 e at most, in perchlorates, where our DFT code's match a calculation with all the electrons."}, "notes": ["Sites are numbered by element in the order of the structure's list, and are given only where an element's atoms differ by 0.05 e or more.", "A Bader charge is not an oxidation state: in a salt it's usually smaller, and in an alloy it also counts how the atoms share the space.", "Our own script averages the atoms' charges, and gives any maximum of the density on a bond between two like atoms of a non-metal or metalloid to those atoms."], "caution": "Some of these results are doubtful; see the notes after them.", "structure": {"cell": {"a": 4.066, "c": 30.654}, "sites": [["Ba", "1a", 0, 0, 0], ["Sr", "2h", "1/3", "2/3", 0.3278], ["Ca", "2g", 0, 0, 0.2183], ["Ca", "2g", 0, 0, 0.4394], ["Ca", "2h", "1/3", "2/3", 0.1145]], "relaxed_in": "r²SCAN", "starting_structure": "a calculated one from the Alexandria database"}, "values": {"mean_charges_e": null}, "ground_state": {"method": "r²SCAN", "program": "our DFT code", "energy_above_hull_meV_per_atom": 56, "magnetic_order": "antiferromagnetic"}, "notes_on_the_results": {"notes": ["A run for this analysis departs from the ground state's: a moment differs by 0.29 μB. So one of the two isn't converged, or they are in different states. For that reason its figures, which follow, don't count as the crystal's values.", "Bader charges, in e, as each element's mean: Ba +0.19, Sr +0.61 and Ca −0.23.", "Where an element's atoms differ, their charges by site are: Ca1 −0.25, Ca2 −0.33 and Ca3 −0.13.", "The atoms' regions have mean volumes, in Å³, of: Ba 49.7, Sr 38.0 and Ca 52.2.", "The remaining notes are on the crystal's structure and ground state.", "Another structure of this formula, one from Alexandria in space group P4_2/mnm, lies 24 meV per atom below the crystal.", "DFT often gives a metal weak moments that the real one lacks, so this one's may not be real."]}, "run_times": {"this_property": ["Our DFT code, r²SCAN single point with Bader charges, 2 runs (18 atoms, 144 k-points, spin-polarised): 6.0 to 9.9 min each on 16 vCPUs (Intel Xeon)."]}}